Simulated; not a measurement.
{"formula": "TiNi15Sn4", "space_group": "P4/mmm", "property": "orbital make-up of the electronic states", "method": {"name": "r²SCAN, with Löwdin's projections of the states", "program": "our DFT code", "known_error": "In our tests on 61 crystals, our DFT code and VASP agreed within 0.05 eV on a centre and 1 point on a share nine times in ten, but another choice of orbitals often changes a share by 10 to 60% of itself, and typically moves a centre by 0.1 eV, or by 0.3 for an early metal's d and 0.7 for a metal's p."}, "notes": ["Our DFT code projects the states on free atoms' orbitals, made orthogonal by Löwdin's method, and our own script averages over energy, so counts and shares are approximate.", "A shell's centre is the mean energy of the middle 80% of its filled states, over all its element's atoms, and its marks are the means around their 10% and 90% points. Its count includes its share of the bonds, so a formally empty shell has one too.", "Energies are from the Fermi level, and states are counted down to −12 eV, or −17 for Ti 3d, Sn 5s and Sn 5p. A shell may have gaps between its marks, so its centre is a mean and needn't be a level. Weight in a distant band can pull a mark far out, and the centre too.", "Densities of states are of both spins, and are converged to about 5%, except beside narrow peaks and in dips. Those at the Fermi level are averaged over about 0.1 eV, so beside a steep edge they take in its tail.", "The rest of the states lies in shells that aren't named, such as most elements' outer s, or in no orbital, as between the atoms. Most metals' empty p shells aren't projected on, so their neighbours' counts and shares take in part of that weight.", "These states are calculated without spin–orbit coupling, which would split Sn 5p."], "values": {"filled_shells": {"Ti 3d": {"electrons_per_atom": 2.9, "centre_eV": -2.63, "lower_mark_eV": -4.4, "upper_mark_eV": -0.9}, "Ni 3d": {"electrons_per_atom": 8.9, "centre_eV": -1.81, "lower_mark_eV": -3.5, "upper_mark_eV": -0.6}, "Sn 5s": {"electrons_per_atom": 1.5, "centre_eV": -8.55, "lower_mark_eV": -10.7, "upper_mark_eV": -2.9}, "Sn 5p": {"electrons_per_atom": 2.9, "centre_eV": -4.57, "lower_mark_eV": -7.2, "upper_mark_eV": -2.1}}, "states_at_the_fermi_level_per_eV_per_atom": 0.47, "mean_states_per_eV_per_atom_in_ranges_from_the_fermi_level": {"−1.5 to 0 eV": 2.14, "−0.3 to 0 eV": 1.13, "0 to 0.3 eV": 0.22, "0 to 1.5 eV": 0.48}, "shares_at_the_fermi_level_percent": {"Ni 3d": 88, "Sn 5p": 5, "Ti 3d": 2, "Sn 5s": 1, "the rest": 5}, "states_at_the_fermi_level_per_eV_per_atom_of_its_element": {"Ti 3d": 0.15, "Ni 3d": 0.55, "Sn 5s": 0.025, "Sn 5p": 0.11}}, "structure": {"cell": {"a": 3.672, "c": 18.252}, "sites": [["Ti", "1a", 0, 0, 0], ["Ni", "1c", 0.5, 0.5, 0], ["Ni", "2e", 0, 0.5, 0.5], ["Ni", "2h", 0.5, 0.5, 0.1962], ["Ni", "2h", 0.5, 0.5, 0.3983], ["Ni", "4i", 0, 0.5, 0.0936], ["Ni", "4i", 0, 0.5, 0.297], ["Sn", "2g", 0, 0, 0.1957], ["Sn", "2g", 0, 0, 0.3987]], "relaxed_in": "r²SCAN", "starting_structure": "a calculated one from the Alexandria database"}, "ground_state": {"method": "r²SCAN", "program": "our DFT code", "energy_above_hull_meV_per_atom": 5, "magnetic_order": "none"}, "notes_on_the_results": {"notes": ["Within 1.5 eV of the Fermi level the density of states, per eV and atom and averaged over about 0.1 eV, is highest (3.98) at −1.15 eV. It stays above half of that from −1.53 to −0.68 eV, which reaches beyond those 1.5 eV. Within 1.5 eV of the Fermi level it is lowest (0.18) at +0.20 eV."]}, "run_times": {"this_property": ["Our DFT code, r²SCAN single point with density of states (20 atoms, 300 k-points, 1,296-point k-mesh for the density of states): 2.4 min on 16 vCPUs (Intel Xeon)."]}}